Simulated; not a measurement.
{"series": "The ions of HfClₙBr2, in the gas", "what_changes": "the number of Cl ligands, n", "about": "These values are gathered from the members' own records, and the series may have further members that aren't given here. A pair of members is compared in the methods that have both. The methods disagree on it if two put it in opposite orders, each by more than any stated margin, and it's otherwise too close to tell if one is within that margin. Signs are counted likewise. A percentage is null where the mean size is within the margin. Agreement between methods doesn't show that they're right.", "quantities": [{"quantity": "the vertical ionisation energy, in eV", "methods_and_checks": ["Single points in PySCF, in a triple-zeta basis with diffuse functions (quadruple zeta for CCSD(T)), on ωB97X-D3(BJ) structures, with a shared spin–orbit shift and, unless the value is vertical, zero-point energy. A member may never have been made. The check that follows covers only the members that are marked as within it. On 24 measured vertical ionisation energies of transition metals' compounds (d⁰ and d¹⁰ halides and oxides, metallocenes and two carbonyls), ωB97M-V is off by a mean of 0.22 eV (2.3%), which passes the limit of 5% that was set beforehand, as do its trends."], "members": [{"member": "HfBr2", "note": "In ωB97M-V, HfBr2 is a mixture of spins (⟨S²⟩ is 0.19, against 0.00 for a pure singlet), and no energy is corrected for that.", "ωB97M-V": 8.16, "PBE0-D3(BJ)": 7.94, "r²SCAN-D4": 8.03, "B2GP-PLYP-D3(BJ)": 7.88, "CCSD(T)": 8.0}, {"member": "HfClBr2", "ωB97M-V": 7.9, "PBE0-D3(BJ)": 7.88, "r²SCAN-D4": 7.93, "B2GP-PLYP-D3(BJ)": 7.82, "CCSD(T)": 7.84}, {"member": "HfCl2Br2", "ωB97M-V": 11.05, "PBE0-D3(BJ)": 10.69, "r²SCAN-D4": 10.5, "B2GP-PLYP-D3(BJ)": 10.94, "CCSD(T)": 11.1}], "agreement": {"margin": 0.05, "all methods": {"on_each_member's_sign": {"agree": 3, "disagree": 0}, "on_each_pair's_order": {"agree": 3, "disagree": 0}}, "PBE0-D3(BJ) against ωB97M-V": {"on_each_member's_sign": {"agree": 3, "disagree": 0}, "on_each_pair's_order": {"agree": 3, "disagree": 0}, "mean_difference": -0.2, "mean_absolute_difference_as_percent_of_the_mean_size": 2.2, "mean_absolute_difference_in_changes_between_members_as_percent_of_their_mean_size": 10.8}, "r²SCAN-D4 against ωB97M-V": {"on_each_member's_sign": {"agree": 3, "disagree": 0}, "on_each_pair's_order": {"agree": 3, "disagree": 0}, "mean_difference": -0.217, "mean_absolute_difference_as_percent_of_the_mean_size": 2.6, "mean_absolute_difference_in_changes_between_members_as_percent_of_their_mean_size": 18.4}, "B2GP-PLYP-D3(BJ) against ωB97M-V": {"on_each_member's_sign": {"agree": 3, "disagree": 0}, "on_each_pair's_order": {"agree": 3, "disagree": 0}, "mean_difference": -0.157, "mean_absolute_difference_as_percent_of_the_mean_size": 1.7, "mean_absolute_difference_in_changes_between_members_as_percent_of_their_mean_size": 6.3}, "CCSD(T) against ωB97M-V": {"on_each_member's_sign": {"agree": 3, "disagree": 0}, "on_each_pair's_order": {"agree": 3, "disagree": 0}, "mean_difference": -0.0567, "mean_absolute_difference_as_percent_of_the_mean_size": 1.0, "mean_absolute_difference_in_changes_between_members_as_percent_of_their_mean_size": 6.7}}}, {"quantity": "the adiabatic ionisation energy, in eV", "methods_and_checks": ["Single points in PySCF, in a triple-zeta basis with diffuse functions (quadruple zeta for CCSD(T)), on ωB97X-D3(BJ) structures, with a shared spin–orbit shift and, unless the value is vertical, zero-point energy. A member may never have been made. Each ion has the lowest form that any start reached. Other isomers weren't searched for, and may lie lower. The check that follows covers only the members that are marked as within it. On 23 measured adiabatic ionisation energies of transition metals' compounds (small oxides, carbonyls, Cp compounds and three monofluorides), ωB97M-V is off by a mean of 0.22 eV (2.9%), which passes the limit of 5% that was set beforehand, as do its trends."], "members": [{"member": "HfBr2", "note": "In ωB97M-V, HfBr2 is a mixture of spins (⟨S²⟩ is 0.19, against 0.00 for a pure singlet), and no energy is corrected for that.", "ωB97M-V": 7.57, "PBE0-D3(BJ)": 7.29, "r²SCAN-D4": 7.24, "B2GP-PLYP-D3(BJ)": 7.32, "CCSD(T)": 7.5}, {"member": "HfClBr2", "ωB97M-V": 7.67, "PBE0-D3(BJ)": 7.61, "r²SCAN-D4": 7.64, "B2GP-PLYP-D3(BJ)": 7.59, "CCSD(T)": 7.66}, {"member": "HfCl2Br2", "ωB97M-V": 10.55, "PBE0-D3(BJ)": 10.4, "r²SCAN-D4": 10.4, "B2GP-PLYP-D3(BJ)": 10.55, "CCSD(T)": 10.65}], "agreement": {"margin": 0.05, "all methods": {"on_each_member's_sign": {"agree": 3, "disagree": 0}, "on_each_pair's_order": {"agree": 3, "disagree": 0}}, "PBE0-D3(BJ) against ωB97M-V": {"on_each_member's_sign": {"agree": 3, "disagree": 0}, "on_each_pair's_order": {"agree": 3, "disagree": 0}, "mean_difference": -0.163, "mean_absolute_difference_as_percent_of_the_mean_size": 1.9, "mean_absolute_difference_in_changes_between_members_as_percent_of_their_mean_size": 7.4}, "r²SCAN-D4 against ωB97M-V": {"on_each_member's_sign": {"agree": 3, "disagree": 0}, "on_each_pair's_order": {"agree": 3, "disagree": 0}, "mean_difference": -0.17, "mean_absolute_difference_as_percent_of_the_mean_size": 2.0, "mean_absolute_difference_in_changes_between_members_as_percent_of_their_mean_size": 10.1}, "B2GP-PLYP-D3(BJ) against ωB97M-V": {"on_each_member's_sign": {"agree": 3, "disagree": 0}, "on_each_pair's_order": {"agree": 3, "disagree": 0}, "mean_difference": -0.11, "mean_absolute_difference_as_percent_of_the_mean_size": 1.3, "mean_absolute_difference_in_changes_between_members_as_percent_of_their_mean_size": 8.4}, "CCSD(T) against ωB97M-V": {"on_each_member's_sign": {"agree": 3, "disagree": 0}, "on_each_pair's_order": {"agree": 3, "disagree": 0}, "mean_difference": 0.00667, "mean_absolute_difference_as_percent_of_the_mean_size": 0.7, "mean_absolute_difference_in_changes_between_members_as_percent_of_their_mean_size": 5.7}}}, {"quantity": "the adiabatic electron affinity, in eV", "methods_and_checks": ["Single points in PySCF, in a triple-zeta basis with diffuse functions (quadruple zeta for CCSD(T)), on ωB97X-D3(BJ) structures, with a shared spin–orbit shift and, unless the value is vertical, zero-point energy. A member may never have been made. Each ion has the lowest form that any start reached. Other isomers weren't searched for, and may lie lower. The check that follows covers only the members that are marked as within it. On 36 measured adiabatic electron affinities of transition metals' compounds (mostly oxides and carbonyls, with only two halides), ωB97M-V is off by a mean of 0.20 eV (9.8%), which passes the limit of 12% that was set beforehand, as do its trends."], "members": [{"member": "HfBr2", "note": "In ωB97M-V, HfBr2 is a mixture of spins (⟨S²⟩ is 0.19, against 0.00 for a pure singlet), and no energy is corrected for that.", "ωB97M-V": 1.35, "PBE0-D3(BJ)": 1.35, "r²SCAN-D4": 1.3, "B2GP-PLYP-D3(BJ)": 1.43, "CCSD(T)": 1.44}, {"member": "HfClBr2", "ωB97M-V": 1.37, "PBE0-D3(BJ)": 1.22, "r²SCAN-D4": 1.13, "B2GP-PLYP-D3(BJ)": 1.35, "CCSD(T)": 1.48}, {"member": "HfCl2Br2", "ωB97M-V": 1.28, "PBE0-D3(BJ)": 1.21, "r²SCAN-D4": 1.2, "B2GP-PLYP-D3(BJ)": 1.14, "CCSD(T)": 1.22}], "agreement": {"margin": 0.05, "all methods": {"on_each_member's_sign": {"agree": 3, "disagree": 0}, "on_each_pair's_order": {"agree": 1, "disagree": 1, "too_close_to_tell": 1}}, "PBE0-D3(BJ) against ωB97M-V": {"on_each_member's_sign": {"agree": 3, "disagree": 0}, "on_each_pair's_order": {"agree": 1, "disagree": 0, "too_close_to_tell": 2}, "mean_difference": -0.0733, "mean_absolute_difference_as_percent_of_the_mean_size": 5.5, "mean_absolute_difference_in_changes_between_members_as_percent_of_their_mean_size": 166.7}, "r²SCAN-D4 against ωB97M-V": {"on_each_member's_sign": {"agree": 3, "disagree": 0}, "on_each_pair's_order": {"agree": 1, "disagree": 1, "too_close_to_tell": 1}, "mean_difference": -0.123, "mean_absolute_difference_as_percent_of_the_mean_size": 9.3, "mean_absolute_difference_in_changes_between_members_as_percent_of_their_mean_size": 211.1}, "B2GP-PLYP-D3(BJ) against ωB97M-V": {"on_each_member's_sign": {"agree": 3, "disagree": 0}, "on_each_pair's_order": {"agree": 2, "disagree": 0, "too_close_to_tell": 1}, "mean_difference": -0.0267, "mean_absolute_difference_as_percent_of_the_mean_size": 6.0, "mean_absolute_difference_in_changes_between_members_as_percent_of_their_mean_size": 244.4}, "CCSD(T) against ωB97M-V": {"on_each_member's_sign": {"agree": 3, "disagree": 0}, "on_each_pair's_order": {"agree": 2, "disagree": 0, "too_close_to_tell": 1}, "mean_difference": 0.0467, "mean_absolute_difference_as_percent_of_the_mean_size": 6.5, "mean_absolute_difference_in_changes_between_members_as_percent_of_their_mean_size": 188.9}}}, {"quantity": "the peak of the total cross section for ionisation by electrons, in Å²", "methods_and_checks": ["The binary-encounter-Bethe (BEB) model, on PySCF's Hartree–Fock orbitals with its threshold moved to DFT's ionisation energy, or on G₀W₀'s levels from ωB97X-D3(BJ). Both have core potentials beyond Ne. On 1 measured peak cross section of a transition metal's compound, BEB on Hartree–Fock's levels is off by 0.30 Å² (2.0%), but that is too few to judge."], "members": [{"member": "HfBr2", "note": "In ωB97M-V, HfBr2 is a mixture of spins (⟨S²⟩ is 0.19, against 0.00 for a pure singlet), and no energy is corrected for that.", "BEB on Hartree–Fock's levels": 12.8, "BEB on G₀W₀'s levels": 14.0}, {"member": "HfClBr2", "BEB on Hartree–Fock's levels": 14.7, "BEB on G₀W₀'s levels": 16.3}, {"member": "HfCl2Br2", "BEB on Hartree–Fock's levels": 16.6, "BEB on G₀W₀'s levels": 18.8}], "agreement": {"BEB on G₀W₀'s levels against BEB on Hartree–Fock's levels": {"on_each_member's_sign": {"agree": 3, "disagree": 0}, "on_each_pair's_order": {"agree": 3, "disagree": 0}, "mean_difference": 1.67, "mean_absolute_difference_as_percent_of_the_mean_size": 11.3, "mean_absolute_difference_in_changes_between_members_as_percent_of_their_mean_size": 26.3}}}, {"quantity": "the mean static electronic polarisability, in Å³", "methods_and_checks": ["ωB97M-V without its VV10 term, in PySCF, with all electrons in x2c-TZVPPall and diffuse functions. The polarisability is the electronic part alone, from the dipole in small static fields. The check that follows covers only the members that are marked as within it. On 16 measured polarisabilities (of hydrides, halides, three metallocenes and OsO4), ωB97M-V is off by a mean of 0.31 Å³ (3.6%), which passes the limit of 6% that was set beforehand, as do its trends."], "members": [{"member": "HfBr2", "note": "In ωB97M-V, HfBr2 is a mixture of spins (⟨S²⟩ is 0.19, against 0.00 for a pure singlet), and no energy is corrected for that.", "ωB97M-V": 14.6}, {"member": "HfClBr2", "ωB97M-V": 14.8}, {"member": "HfCl2Br2", "ωB97M-V": 16.2}]}]}